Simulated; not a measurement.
{"formula": "TaCoGa5", "space_group": "P4/mmm", "property": "relaxed structure and formation energy", "method": {"name": "r²SCAN", "program": "dft", "known_error": "On alloys and other crystals with few anions or none in our tests, it missed measured formation enthalpies by 0.05 eV per atom and volumes by 1.5% on average. Its competing phases and elements may have used any of our builds. Put on one zero, their energies agreed within 0.13 meV per atom in nine of ten, but about one magnetic run in fifty ended in another state."}, "notes": ["A learned potential took the relaxation's first steps, and DFT finished it. No distortion of lower symmetry was looked for, except any that an order of spins or orbitals brings, so the crystal may be unstable against one.", "The values with spin–orbit coupling rest on a further run, with no atom moved. All the others leave it out.", "The hull is built from a list of measured and predicted phases of these elements, in the same method. Most of those were relaxed by a learned potential and then loosely by DFT, which in a few left the potential's cell as it was.", "In our tests the cohesive energies of 22 transition metals missed by 0.4 eV per atom on average, and a compound carries its elements' errors in proportion.", "The states at the Fermi level are averaged over about 0.1 eV.", "A label such as Ga1 counts that element's sites, in the structure's order.", "The formation energy is relative to bcc Ta, ferromagnetic fcc Co (lower in r²SCAN than its usual form) and α-Ga.", "Our list of phases has no other structure of this formula, so none was compared.", "r²SCAN puts the magnetic metals Cr, Fe and Co too low in energy beside many of their compounds, so one that has been made can seem unstable, most of all where that element is among its competing phases. In our tests, the formation energies of CoSb, Co₂P, Zr₂Co, HfCo₂, FeGe, FeSi and Cr₃Si lay about 0.1 to 0.2 eV per atom above measured ones, but those of Pt's alloys with Cr or Fe (CrPt₃, FePt, FePt₃ and Fe₃Pt) lay about as far below."], "structure": {"cell": {"a": 4.075, "c": 6.377}, "sites": [["Ta", "1a", 0, 0, 0], ["Co", "1b", 0, 0, 0.5], ["Ga", "1c", 0.5, 0.5, 0], ["Ga", "4i", 0, 0.5, 0.2985]], "relaxed_in": "r²SCAN", "before_relaxation": {"source": "a calculated one from the Alexandria database", "space_group": "P4/mmm", "cell": {"a": 4.115, "c": 6.467}, "sites": [["Ta", "1a", 0, 0, 0], ["Co", "1b", 0, 0, 0.5], ["Ga", "1c", 0.5, 0.5, 0], ["Ga", "4i", 0, 0.5, 0.2983]]}}, "values": {"formation_energy_eV_per_atom": -0.129, "energy_above_hull_meV_per_atom": 87, "cohesive_energy_eV_per_atom": 3.97, "band_gap_eV": 0.0, "states_at_fermi_level_per_eV_per_atom": 0.37, "unenhanced_sommerfeld_coefficient_mJ_per_K2_per_mol_of_atoms": 0.86, "density_g_per_cm3": 9.23, "volume_Å3_per_atom": 15.13, "magnetic_order": "none", "formation_energy_with_spin_orbit_eV_per_atom": -0.128, "band_gap_with_spin_orbit_eV": 0.0, "states_at_fermi_level_with_spin_orbit_per_eV_per_atom": 0.36, "dimensions_of_bonding": 3, "is_polar": false, "nearest_neighbours_Å": {"Co–Ga": 2.41, "Ga–Ga": 2.57, "Ta–Ga": 2.79}, "neighbours": {"Ta": "12 Ga (8 at 2.79 and 4 at 2.88 Å) and 2 Co at 3.19 Å", "Co": "8 Ga at 2.41 Å and 2 Ta at 3.19 Å", "Ga1": "8 Ga at 2.79 Å and 4 Ta at 2.88 Å [cuboctahedron]", "Ga2": "2 Co at 2.41 Å, 7 Ga (1 at 2.57, 2 at 2.79 and 4 at 2.88 Å) and 2 Ta at 2.79 Å"}, "lowest_mixture_of_other_formulas": [{"formula": "CoGa3", "space_group": "P4_2/mnm", "share_of_atoms": 0.481, "formation_energy_eV_per_atom": -0.187, "structure_is_from": "the Materials Project"}, {"formula": "Ta5Ga13", "space_group": "Cmmm", "share_of_atoms": 0.474, "formation_energy_eV_per_atom": -0.232, "structure_is_by_analogy": true}, {"formula": "Co2TaGa", "space_group": "Fm-3m", "share_of_atoms": 0.045, "formation_energy_eV_per_atom": -0.37, "structure_is_from": "the Materials Project"}], "energy_above_that_mixture_meV_per_atom": 87}, "notes_on_the_results": {"notes": ["No lower state came from starting with parallel or opposed spins."]}, "run_times": {"relaxation_and_ground_state": ["The learned potential PET-OMat, first guess at the structure, which DFT may not use (7 atoms): 14 s on 4 vCPUs (Intel Xeon).", "r²SCAN single point, 10 runs: from 4 s (7 atoms, 294 k-points, light settings) to 31 s (14 atoms, 144 k-points, spin-polarised, light settings) on 4 vCPUs, summing to 2.3 min.", "r²SCAN relaxation (7 atoms, 384 k-points, 5 steps): 9 s on 4 vCPUs (AMD EPYC).", "r²SCAN relaxation (7 atoms, 810 k-points, 4 steps): 5 s on 16 vCPUs (AMD EPYC).", "r²SCAN single point with band energies (7 atoms, 392 k-points, bands at 193 k-points): 8 s on 4 vCPUs (AMD EPYC).", "r²SCAN single point with density of states (7 atoms, 245 k-points, 1,960-point k-mesh for the density of states): 16 s on 4 vCPUs (Intel Xeon).", "r²SCAN+SOC single point with density of states (7 atoms, 245 k-points, 1,960-point k-mesh for the density of states): 18 s on 16 vCPUs (Intel Xeon).", "Together these used 19 vCPU-minutes."]}}